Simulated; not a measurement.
{"formula": "La4Cu4O4SeS3", "space_group": "P4mm", "property": "band gap", "method": {"name": "HSE06, without phonons or spin–orbit coupling, but for the values that name the coupling", "program": "dft", "known_error": "In our tests on 80 compounds of Cu or Ag, HSE06 missed the measured gap by 0.35 eV on average, and was usually too narrow."}, "notes": ["Whether the gap is direct is left open, since the calculated cell is nearly 2 copies of a smaller one, whose bands it folds together.", "The remaining notes are on the crystal's structure and ground state.", "r²SCAN binds monovalent Cu in oxides too weakly against divalent Cu and the metal, by about 0.1 eV for each Cu atom in our test against measurement. So it makes Cu₂O unstable against CuO and Cu, though the real one is stable."], "values": {"band_gap_eV": 2.85, "gap_type": null, "least_direct_gap_eV": null, "band_gap_with_spin_orbit_eV": 2.84}, "structure": {"cell": {"a": 5.662, "c": 8.597}, "sites": [["La", "1a", 0, 0, -0.0023], ["La", "1b", 0.5, 0.5, 0], ["La", "2c", 0.5, 0, 0.2916], ["Cu", "4d", 0.263, 0.263, 0.6541], ["O", "4d", 0.2499, 0.2499, 0.1451], ["Se", "1a", 0, 0, 0.4892], ["S", "1b", 0.5, 0.5, 0.4838], ["S", "2c", 0.5, 0, 0.8068]], "relaxed_in": "r²SCAN", "starting_structure": "a calculated one from the Materials Project"}, "ground_state": {"method": "r²SCAN", "program": "dft", "energy_above_hull_meV_per_atom": 1, "band_gap_eV": 1.91, "magnetic_order": "none"}, "notes_on_the_results": {"notes": ["The gap with spin–orbit coupling is HSE06's, less the 0.01 eV that the coupling takes from the gap in r²SCAN on this structure."]}, "run_times": {"this_property": ["HSE06 single point (16 atoms, 32 k-points): 25 s on 16 vCPUs (AMD EPYC).", "r²SCAN+SOC single point with band energies (16 atoms, 36 k-points, with a search for the band edges over many further k-points): 93 s on 16 vCPUs (AMD EPYC).", "Together these used 31 vCPU-minutes.", "Of these, the runs added for a study of the band edges with spin–orbit coupling (methods run: r²SCAN+SOC) used 25 vCPU-minutes.", "A calculation may also rest on runs that weren't added for it."]}}